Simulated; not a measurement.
{"formula": "Ba5ScS6", "space_group": "C2/m", "property": "plasma frequency and Fermi velocity", "method": {"name": "r²SCAN+rVV10", "program": "The DFT code and BoltzTraP2 26.3.1", "known_error": "In our tests on 28 metals, its plasma frequencies missed the measured ones by 13% in the median and were mostly too high, most of all in the magnets Fe and FeSn, at 1.7 and 2.6 times the measured."}, "notes": ["BoltzTraP2 interpolated the bands from 183 irreducible k-points. The sums over the Fermi surface are at 300 K, without spin–orbit coupling. The plasma frequency is Drude's, unscreened. All electrons are taken to have one mean free path λ, which isn't calculated. Correlations that make electrons heavier are left out."], "values": {"plasma_frequency_eV": 2.17, "rms_fermi_velocity_1e5_m_per_s": 4.71, "resistivity_times_mean_free_path_1e-16_ohm_m2": 50.9, "lowest_plasma_frequency_eV": 1.87, "highest_plasma_frequency_eV": 2.59, "resistivity_times_mean_free_path_along_best_axis_1e-16_ohm_m2": 37.6, "resistivity_times_mean_free_path_along_worst_axis_1e-16_ohm_m2": 65.1}, "structure": {"cell": {"a": 7.575, "b": 13.07, "c": 7.526, "beta": 109.67}, "sites": [["Ba", "2a", 0, 0, 0], ["Ba", "4g", 0, 0.3285, 0], ["Ba", "4h", 0, 0.1657, 0.5], ["Sc", "2d", 0, 0.5, 0.5], ["S", "4i", 0.2824, 0, 0.729], ["S", "8j", 0.2227, 0.3521, 0.725]], "relaxed_in": "r²SCAN+rVV10", "starting_structure": "a calculated one from the Alexandria database"}, "ground_state": {"method": "r²SCAN+rVV10", "program": "dft", "energy_above_hull_meV_per_atom": 94, "magnetic_order": "none"}, "notes_on_the_results": {"notes": ["The plasma frequency is 2.59 eV at 7° from [101], 1.98 at 7° from [10−1] and 1.87 along b, with a root mean square of 2.17. On their own k-mesh, these sums have 0.24 states per eV and atom at the Fermi level.", "The resistivity times λ is 37.6 × 10⁻¹⁶ Ω m² at 7° from [101], 59.1 at 8° from [10−1] and 65.1 along b, with a harmonic mean of 50.9.", "The remaining notes are on the crystal's structure and ground state.", "The ground state's Fermi level lies about 0.6 eV above a gap of about 2.2 eV, with 1 electron between them for every 12 atoms."]}, "run_times": {"this_property": ["r²SCAN+rVV10 single point with band energies, 3 runs (12 atoms, 135 k-points): from 11 s (bands at 183 k-points) to 26 s (bands at 320 k-points) on 16 vCPUs, summing to 52 s.", "BoltzTraP2, band interpolation and Boltzmann transport, 2 runs (12 atoms, 3 bands): 2 s (68 irreducible k-points) and 2 s (183 irreducible k-points) on 4 vCPUs (AMD EPYC).", "Together these used 14 vCPU-minutes."]}}